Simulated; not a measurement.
{"formula": "TiRh", "space_group": "P4/mmm", "property": "Raman spectrum", "method": {"name": "harmonic modes at Γ, from force constants by displacements in r²SCAN", "program": "The DFT code, with our own scripts for the modes and their symmetries", "known_error": "In our tests on 8 metals, half of 23 measured Raman lines were met within 2.1%, but three were 13 to 15% off."}, "notes": ["Scattering by magnons is left out.", "The k-points can move a metal's low modes far: in our tests a denser mesh raised one by half in one metal, and made a large imaginary one real in another.", "Wavevectors q are in the reciprocal axes of the conventional cell.", "The remaining notes are on the crystal's structure and ground state.", "A real form can lie above another if it is made at high pressure or temperature. DFT can also misrank two forms, as r²SCAN puts rutile above anatase, and hcp Co above bcc."], "caution": "Some of these results are doubtful; see the notes after them.", "structure": {"cell": {"a": 2.945, "c": 3.395}, "sites": [["Ti", "1a", 0, 0, 0], ["Rh", "1d", 0.5, 0.5, 0.5]], "relaxed_in": "r²SCAN", "starting_structure": "a calculated one from the Materials Project"}, "values": {"lines_allowed_by_symmetry": 0, "strongest_line_cm-1": null, "strongest_line_percent_of_area": null, "strongest_line_efficiency_1e-9_per_cm_per_sr": 0, "total_efficiency_1e-9_per_cm_per_sr": 0, "lines": [], "optical_modes_by_where_symmetry_allows_them": {"infrared": "A2u + Eu"}}, "ground_state": {"method": "r²SCAN", "program": "dft", "energy_above_hull_meV_per_atom": 24, "magnetic_order": "antiferromagnetic", "kind_of_order_is_decided_in_this_method": false}, "notes_on_the_results": {"notes": ["There is no first-order Raman line. Weaker scattering by pairs of phonons isn't calculated.", "Its harmonic spectrum, by frozen waves, has a mode of 127i cm⁻¹ at q = (1/4, 1/4, 1/2), so the crystal may distort at 0 K, and all of this is for the undistorted structure. r²SCAN can invent an imaginary mode in a magnetic metal: in our test it gave a stable ferromagnet (hcp Co) a large one, in two programs.", "The remaining notes are on the crystal's structure and ground state.", "The crystal lies 24 meV per atom above another structure of this formula, one built by analogy with a form of ZrRh, in space group Cmcm.", "The magnetic order is undecided, since the lowest states are too close to rank with confidence. DFT often gives a metal weak moments that the real one lacks, so this one's may not be real."]}, "run_times": {"this_property": ["r²SCAN finite-difference Γ-point phonons with their ground state (4 atoms, 3,388 k-points, spin-polarised): 2.9 min on 16 vCPUs (AMD EPYC)."]}}